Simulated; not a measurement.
{"formula": "Hf4PtAl", "space_group": "I422", "property": "optical response and colour of a metal", "method": {"name": "r²SCAN", "program": "dft", "known_error": "In our tests on 21 metals, its reflectance near 633 nm missed the measured one by 4 percentage points in the median, but by 19 to 28 in copper, TiN and AuAl₂, and in an earlier test by 38 in VN."}, "notes": ["The spectrum is that of independent particles, without local fields or spin–orbit coupling. The free electrons' damping isn't calculated, but taken as 0.1 eV. The transitions between bands are smeared by 0.1 eV, and their lifetimes, which would smooth peaks and dips, are left out.", "A reflectance is a flat surface's at normal incidence, and the colour is that of its mirror reflection in daylight. They and ε are means over polarisations. The film is free-standing and has that mean ε, and the sunlight is AM1.5G. The sphere is far smaller than the wavelength, and a value for a range is a mean over photon energy. The dip is the lowest clear local minimum from 390 to 750 nm, and its place is only rough.", "The lowest plasmon is taken as the first energy at which ε₁ rises through zero with an ε₂ under 2, or under 5 if that zero is sharp. The strongest peak of energy loss can lie far higher."], "values": {"unscreened_plasma_energy_of_free_electrons_eV": 2.83, "least_unscreened_plasma_energy_over_polarisations_eV": 1.94, "polarisation_of_plasmon_and_onset": "along c", "lowest_plasmon_eV": 7.25, "interband_onset_eV": null, "reflectance_percent": {"450 nm": 49, "550 nm": 57, "633 nm": 62, "650 nm": 62}, "permittivity_at_633_nm": {"ε1": -8.7, "ε2": 18}, "dip_in_reflectance": {"wavelength_nm": 450, "reflectance_percent": 49}, "interband_ε2": {"0.5 eV": 84, "0.75 eV": 82, "1 eV": 60, "1.25 eV": 37, "1.5 eV": 29, "2 eV": 17, "3 eV": 14, "5 eV": 7.3}, "plasmonic_quality_−ε1/ε2_at_633_nm": 0.48, "colour_CIELAB": {"L*": 80, "a*": 1, "b*": 7, "C*": 7}, "sunlight_absorbed_by_an_opaque_piece_percent": 37, "daylight_through_a_10_nm_film_percent": 29, "width_of_hyperbolic_range_eV": 0.0, "absorption_of_a_small_sphere_in_water_um2_per_um3": {"400 to 700 nm": 18, "700 to 1350 nm": 4.2}, "mean_interband_ε2_from_800_to_2500_nm": 57}, "structure": {"cell": {"a": 6.716, "c": 5.266}, "sites": [["Hf", "8j", 0.3444, 0.8444, 0.25], ["Pt", "2a", 0, 0, 0], ["Al", "2b", 0, 0, 0.5]], "relaxed_in": "r²SCAN", "starting_structure": "a calculated one from the Alexandria database"}, "ground_state": {"method": "r²SCAN", "program": "dft", "energy_above_hull_meV_per_atom": 56, "magnetic_order": "none"}, "notes_on_the_results": {"notes": ["The free electrons' plasma energy is 2.83 eV (1.9 across c and 4.1 along c). The plasmon is given for light polarised along c, where the crystal conducts best. That polarisation's ε₁ first rises through zero at 4.77 eV, but with an ε₂ of 5.1 that is too damped to count as a plasmon. The lowest zero that is sharp, or has little loss, is the plasmon at 7.25 eV. By axis, the lowest plasmons are: none under 8 eV (a zero at 4.00 eV is too damped) across c and 7.25 eV (a zero at 4.77 eV is too damped) along c.", "For light polarised along c, the ε₂ of the transitions between bands is already over 1 at 0.3 eV, the lowest energy that is looked at, so no onset is given. A clear window, in which it stays under 1 just above the plasmon, is looked for only where the plasmon lies under 5 eV.", "At 633 nm, by axis, ε is −4.4 + 16i across c and −17 + 22i along c. Depending on the polarisation, it reflects 56% across c and 72% along c, a contrast of 16 points.", "The absorption of a small sphere of it in water has no strong, clear peak between 0.5 and 5 eV, but rises to 52 μm² per μm³ by 5 eV. The sphere's plasmon needs ε₁ near −3.5 and a small ε₂.", "From 4.00 eV to 4.77 eV, ε₁ is negative for one polarisation and positive for another, and that is the widest of several such stretches. But to count as hyperbolic it has to be larger in size than ε₂ in both, and no such range is 0.05 eV wide. Within that stretch it comes nearest at 4.35 eV, where ε is 2.0 + 7.2i across c and −2.1 + 7.9i along c."]}, "run_times": {"this_property": ["r²SCAN single point with independent-particle optics (6 atoms, 8×8×8 k-mesh, 125 bands, k·p interpolation between the k-points): 1.7 min on 4 vCPUs (AMD EPYC)."]}}